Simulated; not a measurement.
{"material": "amorphous SiO₂/largely crystalline HfO₂ with an oxide layer of 75% Ta and 25% Ga", "family": "dipole layers between amorphous silica and largely crystalline hafnia", "design": {"dopant": "Ga", "codopant": "Ta", "share": 75}, "added_cations_1e14_per_cm2": {"Ga": 1.81, "Ta": 5.44}, "method": "Learned potentials made this structure. NEP89 quenched the two films, and PET-MAD relaxed them, and then, with every mass set to 25 u, melted the middle of the stack at 5000 K, held it at 3200 K for 4.5 ps, cooled it to 1400 K in 9 ps and then to 100 K, and relaxed it. r²SCAN at 500 eV (PAW, Γ point, dipole correction) then relaxed it for up to 12 steps, towards 0.12 eV/Å. Atoms tagged 0 stayed where the potentials put them, and those tagged 2 moved as one body. The undoped stacks' and crystalline oxides' values were calculated beforehand in the DFT code, with the same PAW files. A threshold shift is the vacuum step of a blank, which is the same stack with a layer of HfO₂, less this stack's.", "check_against_measurements": "This method missed its check: for six elements, differences between mean shifts were 0.32 V off, where 0.25 was allowed and predicting no change gives 0.44. That supports a large change's direction, and not its size. The other quantities are unchecked. No measured shift was compared for Ga.", "limits": "There is no silicon channel, gate metal or fixed charge, and the layer was put at the interface by hand. The potentials have no explicit long-range electrostatics. PET-MAD's energies favour large dipoles more than r²SCAN's do, so it probably exaggerates differences between layers. The slab's free faces can set its gap. The melt's height is fixed by an assumed volume for each oxide, which the added thickness mostly repeats.", "note": "This is one small glass. Its step scatters from glass to glass by 0.6 to 1.2 V, depending on the layer, so only the mean of many is a prediction. A state's shares are as the DFT code divides it among the atoms, and another division would give other shares.", "zero_of_the_shifts": "The blank only adds HfO₂ to HfO₂, which should shift nothing, yet its vacuum step lies 0.26 ± 0.05 V from that of the stack with no layer, for an unknown cause. So the zero of these shifts is unsure by about that much, and those from the blank were mostly more negative than the measured ones. This layer's mean shift is negative from the blank and positive from the stack with no layer, so the calculation doesn't show which way it moves a threshold.", "threshold_shift_of_all_cells_V": {"mean": -0.124, "standard_error": 0.075, "cells": 127, "mean_from_the_stack_with_no_layer": 0.145}, "r2SCAN": {"vacuum_step_hafnia_less_silica_eV": -0.09, "slab_gap_eV": 3.204, "highest_filled_state_shares": {"O": 0.95, "Si": 0.0, "Hf": 0.04, "Ta": 0.01, "Ga": 0.0}, "lowest_empty_state_shares": {"O": 0.52, "Si": 0.47, "Hf": 0.0, "Ta": 0.0, "Ga": 0.0}, "threshold_shift_V": -1.454, "largest_force_left_eV_per_angstrom": 0.105, "dopants": {"Ga": {"effective_coordination_number": 3.96, "oxygen_bond_angstrom": 1.853, "share_of_its_oxygens_on_Si": 0.12, "share_of_its_oxygens_on_Hf": 0.75}, "Ta": {"effective_coordination_number": 5.52, "oxygen_bond_angstrom": 1.962, "share_of_its_oxygens_on_Si": 0.07, "share_of_its_oxygens_on_Hf": 0.86}}, "Si_O_Si_bridges": 44, "oxygens_on_one_Si": 7, "O_O_bonds": 0}, "structure_from_the_learned_potentials": {"cell_angstrom": [10.5, 10.5, 30.0], "elements": "O Si Si Si O O O Si O O O O O O O Si O O Si Si O O Si O O Si O O Si O Si O Si O Si O O O Si O O O O O Si Si O O O Si O O O O Si O O Si O O O O O Si O Si O Si Si Si O O O O O Hf O Hf O O Hf Hf Hf Hf Hf O O O Hf O O O O Hf O Hf O O O O O O O O O O O O O Hf O Hf Hf O Hf Hf O O O O Hf Hf O O O Hf O O Hf O Hf Hf Hf O O O Hf O O O O Hf O O Ta O O O Ta O Ta O Ga O O O O O Ta Ga O O O O Ta O O O O Ta", "tags": "11101010011010101100010010001110100001111110111101101010100001010011101011112111111121212122222122121222122212212221111121112221112222112212212111111111111111111111111111", "positions_angstrom": [[2.923, 9.859, 11.667], [6.265, 9.432, 10.644], [2.047, 8.454, 11.798], [6.634, 8.382, 7.726], [3.374, 1.947, 11.461], [3.826, 2.789, 9.041], [7.518, 9.548, 11.632], [9.465, 2.589, 8.493], [0.504, 2.255, 8.03], [0.219, 0.105, 14.431], [1.014, 8.458, 10.564], [0.215, 10.23, 7.987], [3.039, 7.209, 11.679], [9.564, 5.928, 6.306], [5.328, 0.329, 10.626], [0.152, 10.073, 6.352], [0.704, 3.36, 11.069], [7.584, 4.826, 11.629], [8.408, 1.641, 6.057], [4.251, 2.934, 7.501], [5.741, 6.997, 7.727], [3.375, 9.526, 15.412], [5.97, 5.375, 7.648], [7.142, 5.053, 6.585], [5.281, 5.938, 11.312], [5.689, 0.572, 6.319], [8.088, 7.968, 7.182], [10.138, 7.206, 8.616], [10.49, 1.951, 11.013], [8.587, 1.58, 17.233], [6.247, 4.788, 10.728], [8.391, 1.663, 7.691], [3.877, 3.266, 10.583], [6.766, 9.087, 9.168], [2.854, 0.858, 6.364], [1.548, 0.157, 5.692], [4.211, 0.313, 5.649], [1.06, 0.932, 10.228], [10.47, 7.255, 10.178], [1.684, 4.989, 15.932], [5.411, 3.425, 11.014], [9.316, 8.784, 13.335], [2.934, 4.502, 10.93], [4.683, 4.481, 7.202], [8.343, 8.259, 12.208], [4.622, 7.173, 12.105], [5.21, 8.428, 11.259], [9.224, 2.157, 10.025], [3.076, 2.492, 6.439], [7.665, 5.557, 13.123], [0.658, 5.897, 10.688], [6.43, 4.784, 9.084], [9.097, 7.564, 10.958], [9.149, 4.119, 8.097], [0.165, 9.011, 14.173], [2.651, 0.53, 7.974], [1.382, 8.495, 13.243], [9.586, 7.378, 7.083], [9.504, 0.503, 5.658], [8.792, 3.213, 5.658], [6.974, 1.133, 5.468], [1.106, 10.41, 16.931], [6.045, 9.573, 6.813], [3.873, 0.487, 11.214], [5.433, 1.809, 7.355], [8.686, 4.574, 6.603], [9.975, 1.475, 12.433], [9.719, 1.324, 14.038], [1.413, 4.73, 11.509], [1.196, 0.878, 8.608], [6.58, 5.146, 18.066], [10.424, 8.464, 6.186], [8.4, 5.105, 20.0], [8.867, 7.612, 17.77], [1.488, 2.826, 20.81], [6.805, 9.196, 20.426], [10.213, 1.312, 22.717], [3.228, 3.884, 20.326], [8.387, 9.638, 16.546], [8.464, 2.715, 20.948], [3.077, 0.467, 16.652], [10.329, 4.028, 20.432], [7.093, 0.863, 16.099], [5.068, 1.289, 19.046], [6.713, 5.091, 24.105], [1.608, 5.299, 20.752], [4.964, 9.043, 24.47], [2.974, 5.364, 18.599], [4.965, 7.675, 23.0], [3.181, 7.826, 19.005], [3.209, 3.84, 22.52], [6.713, 6.559, 22.711], [10.216, 3.84, 22.523], [10.213, 5.089, 24.108], [3.211, 1.311, 22.714], [8.655, 5.661, 17.998], [4.96, 3.794, 24.47], [1.466, 9.04, 24.471], [6.679, 2.949, 15.989], [10.212, 6.559, 22.715], [4.993, 10.425, 20.579], [1.465, 3.793, 24.482], [1.462, 0.982, 24.532], [8.463, 0.986, 24.531], [3.728, 2.911, 18.551], [8.459, 6.238, 24.529], [6.72, 3.838, 22.522], [4.964, 0.984, 24.524], [4.999, 5.196, 20.277], [4.964, 2.425, 22.999], [6.72, 9.088, 22.516], [0.171, 4.612, 14.7], [1.462, 7.674, 22.997], [1.462, 6.236, 24.529], [8.464, 7.676, 22.997], [10.258, 9.308, 20.455], [4.888, 2.663, 20.844], [4.441, 4.691, 16.212], [9.749, 2.789, 18.967], [1.414, 7.816, 20.9], [10.213, 10.336, 24.103], [3.16, 9.454, 20.358], [6.903, 0.131, 18.844], [7.54, 6.388, 16.109], [3.215, 6.56, 22.715], [6.715, 10.34, 24.101], [10.215, 9.089, 22.515], [6.797, 2.561, 19.06], [6.706, 4.059, 20.372], [8.472, 0.113, 20.84], [1.462, 2.427, 23.006], [8.465, 2.429, 23.004], [3.212, 10.336, 24.101], [8.468, 3.794, 24.481], [8.177, 1.099, 14.406], [8.493, 8.05, 20.855], [3.212, 5.089, 24.106], [6.717, 1.311, 22.712], [5.091, 7.852, 20.757], [4.965, 6.236, 24.532], [8.466, 9.043, 24.473], [4.906, 6.734, 18.934], [3.212, 9.088, 22.514], [5.164, 7.341, 16.768], [2.788, 3.753, 16.889], [1.435, 10.349, 20.633], [3.121, 2.29, 15.776], [6.281, 9.297, 15.504], [7.109, 8.092, 16.82], [10.312, 2.632, 14.848], [6.249, 4.703, 16.022], [5.188, 0.899, 16.973], [4.658, 8.306, 15.218], [3.381, 0.109, 18.64], [6.53, 4.99, 14.123], [9.142, 5.395, 13.715], [1.337, 4.856, 13.093], [1.261, 2.83, 17.465], [1.594, 6.602, 19.353], [9.997, 2.764, 17.069], [9.396, 4.467, 16.542], [4.701, 7.339, 13.681], [0.091, 5.519, 18.796], [0.555, 8.213, 18.679], [10.23, 9.224, 17.24], [7.364, 7.148, 12.838], [6.526, 8.017, 18.691], [0.121, 8.235, 15.577], [9.681, 10.382, 18.775], [8.406, 1.368, 19.371]]}, "structure_after_r2SCAN": {"cell_angstrom": [10.5, 10.5, 30.0], "elements": "O Si Si Si O O O Si O O O O O O O Si O O Si Si O O Si O O Si O O Si O Si O Si O Si O O O Si O O O O O Si Si O O O Si O O O O Si O O Si O O O O O Si O Si O Si Si Si O O O O O Hf O Hf O O Hf Hf Hf Hf Hf O O O Hf O O O O Hf O Hf O O O O O O O O O O O O O Hf O Hf Hf O Hf Hf O O O O Hf Hf O O O Hf O O Hf O Hf Hf Hf O O O Hf O O O O Hf O O Ta O O O Ta O Ta O Ga O O O O O Ta Ga O O O O Ta O O O O Ta", "tags": "11101010011010101100010010001110100001111110111101101010100001010011101011112111111121212122222122121222122212212221111121112221112222112212212111111111111111111111111111", "positions_angstrom": [[3.114, 9.756, 11.495], [6.464, 9.34, 10.719], [2.261, 8.354, 11.666], [6.634, 8.382, 7.726], [3.521, 1.844, 11.46], [3.826, 2.789, 9.041], [7.784, 9.367, 11.611], [9.465, 2.589, 8.493], [0.504, 2.255, 8.03], [0.455, -0.036, 14.411], [1.294, 8.285, 10.382], [0.215, 10.23, 7.987], [3.259, 7.118, 11.672], [9.564, 5.928, 6.306], [5.603, 0.272, 10.836], [0.152, 10.073, 6.352], [0.788, 3.272, 11.39], [7.759, 4.669, 11.522], [8.408, 1.641, 6.057], [4.251, 2.934, 7.501], [5.741, 6.997, 7.727], [3.865, 9.55, 15.362], [5.97, 5.375, 7.648], [7.142, 5.053, 6.585], [5.442, 5.809, 11.394], [5.689, 0.572, 6.319], [8.088, 7.968, 7.182], [10.138, 7.206, 8.616], [10.56, 1.911, 11.041], [9.15, 1.411, 17.144], [6.362, 4.684, 10.724], [8.391, 1.663, 7.691], [3.988, 3.175, 10.594], [6.766, 9.087, 9.168], [2.854, 0.858, 6.364], [1.548, 0.157, 5.692], [4.211, 0.313, 5.649], [1.117, 0.942, 10.212], [10.672, 7.13, 10.119], [2.067, 4.672, 15.854], [5.538, 3.308, 10.967], [9.46, 8.618, 13.457], [3.052, 4.396, 10.95], [4.683, 4.481, 7.202], [8.579, 8.094, 12.256], [4.817, 7.071, 12.164], [5.427, 8.323, 11.324], [9.315, 2.231, 10.048], [3.076, 2.492, 6.439], [7.92, 5.35, 13.032], [0.832, 5.71, 10.489], [6.43, 4.784, 9.084], [9.422, 7.424, 11.067], [9.149, 4.119, 8.097], [0.4, 8.874, 14.126], [2.651, 0.53, 7.974], [1.519, 8.457, 13.054], [9.586, 7.378, 7.083], [9.504, 0.503, 5.658], [8.792, 3.213, 5.658], [6.974, 1.133, 5.468], [1.622, 10.108, 16.815], [6.045, 9.573, 6.813], [4.105, 0.412, 11.286], [5.433, 1.809, 7.355], [8.686, 4.574, 6.603], [10.031, 1.174, 12.335], [9.961, 1.172, 13.961], [1.554, 4.688, 11.521], [1.196, 0.878, 8.608], [7.096, 5.051, 18.006], [10.424, 8.464, 6.186], [8.946, 4.911, 19.909], [9.374, 7.38, 17.657], [2.058, 2.664, 20.694], [7.376, 9.045, 20.316], [10.794, 1.143, 22.614], [3.778, 3.728, 20.226], [8.87, 9.439, 16.478], [9.057, 2.544, 20.831], [3.485, 0.46, 16.634], [10.899, 3.855, 20.347], [7.541, 0.678, 16.154], [5.595, 1.132, 18.979], [7.294, 4.922, 24.003], [2.158, 5.146, 20.692], [5.545, 8.874, 24.367], [3.485, 5.184, 18.507], [5.545, 7.506, 22.897], [3.733, 7.652, 18.927], [3.79, 3.672, 22.417], [7.294, 6.39, 22.608], [10.797, 3.671, 22.42], [10.793, 4.921, 24.006], [3.792, 1.142, 22.612], [9.194, 5.452, 17.937], [5.541, 3.625, 24.367], [2.046, 8.871, 24.369], [7.164, 2.829, 16.039], [10.793, 6.39, 22.612], [5.563, 10.241, 20.471], [2.046, 3.624, 24.379], [2.043, 0.814, 24.429], [9.044, 0.817, 24.428], [4.211, 2.737, 18.439], [9.04, 6.069, 24.426], [7.301, 3.67, 22.42], [5.545, 0.815, 24.421], [5.537, 5.026, 20.184], [5.544, 2.256, 22.896], [7.301, 8.919, 22.414], [0.475, 4.48, 14.623], [2.043, 7.506, 22.894], [2.043, 6.067, 24.426], [9.044, 7.508, 22.895], [10.815, 9.144, 20.362], [5.448, 2.502, 20.729], [4.897, 4.605, 16.201], [10.397, 2.601, 18.858], [1.99, 7.668, 20.8], [10.794, 10.168, 24.0], [3.696, 9.292, 20.264], [7.457, 0.008, 18.707], [8.036, 6.179, 15.957], [3.796, 6.391, 22.612], [7.296, 10.171, 23.999], [10.796, 8.92, 22.413], [7.361, 2.423, 18.967], [7.242, 3.896, 20.294], [9.026, -0.041, 20.731], [2.043, 2.258, 22.903], [9.046, 2.26, 22.901], [3.793, 10.167, 23.998], [9.049, 3.625, 24.378], [8.442, 0.979, 14.4], [9.062, 7.885, 20.739], [3.793, 4.92, 24.004], [7.297, 1.142, 22.609], [5.689, 7.669, 20.662], [5.546, 6.068, 24.429], [9.047, 8.874, 24.37], [5.467, 6.583, 18.864], [3.793, 8.919, 22.412], [5.666, 7.178, 16.692], [3.319, 3.57, 16.738], [1.978, 10.19, 20.542], [3.832, 2.22, 15.587], [6.751, 9.139, 15.453], [7.616, 7.885, 16.708], [10.672, 2.51, 14.592], [6.71, 4.563, 15.973], [5.655, 0.763, 16.94], [5.074, 8.251, 15.239], [3.879, -0.018, 18.586], [6.817, 4.76, 14.047], [9.4, 5.126, 13.584], [1.587, 5.072, 13.06], [1.893, 2.275, 17.157], [2.143, 6.424, 19.275], [10.608, 2.523, 16.98], [9.923, 4.238, 16.496], [4.927, 7.241, 13.728], [0.634, 5.321, 18.722], [1.077, 7.993, 18.582], [10.719, 9.005, 17.172], [7.597, 6.947, 12.805], [7.06, 7.899, 18.578], [0.537, 8.015, 15.47], [10.213, 10.19, 18.67], [8.972, 1.226, 19.263]]}, "run_times": ["melt and quench of 2 cells with the learned potential PET-MAD, 64 runs (170 atoms): 2,412 to 5,219 s each on 4 vCPUs (AMD EPYC, Intel Xeon).", "r²SCAN relaxation, 128 runs (170 atoms): 120 to 754 s each on 16 vCPUs (AMD EPYC, Intel Xeon).", "HSE06 single point, 4 runs (170 atoms): 473 to 785 s each on 16 vCPUs (AMD EPYC, Intel Xeon)."]}